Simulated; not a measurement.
{"film": "amorphous La₂Si₂O₇", "guest": "Zr", "charge": "+4", "method": "Plane-wave PAW DFT in our DFT code, at Γ, in fixed periodic cells with one added atom of the guest. Many starts were proposed by a learned potential, and r²SCAN found every structure here, with a cutoff of 330 eV, coarse grids and a held total spin. Energies are single points at those structures, with a free spin and the program's search for lower electronic states, in r²SCAN, r²SCAN+rVV10 and PBEsol at 570 eV, and in HSE06 and DD-PBE0 at 510 eV. (The cutoffs are smooth, and the program's warnings quote their upper ends, 10% higher.) Another method may prefer another site, spin or path than r²SCAN's. DD-PBE0 is PBE0 with 1/ε∞ of exact exchange, here 0.31. A full shell with a wide gap was tested for a magnetic state only in r²SCAN. There is no spin–orbit coupling, and no thermal or zero-point term. A cell's highest filled and lowest empty Kohn–Sham levels are given where they lie at the guest, shifted for its images, which can put them outside the gap.", "cells": "The film is modelled by 6 periodic cells, with no surface, which were chosen from 8 for a low energy, a wide gap and few dangling bonds. First the learned potential PET-MAD-S 1.6 quenched them from the melt at a median rate of about 70 K/ps, with springs to keep hot anions from pairing. r²SCAN, in an earlier build of our DFT code, then aged each by keeping whichever of over 100 local disturbances lowered it, and r²SCAN+rVV10 relaxed it to zero stress. This record uses 2 of them.", "check_against_measurements": "This film and charge haven't been checked. In the method's main check, which it missed, singly charged ions' barriers in SiO₂ and As₂Se₃ were about a quarter too low. Six looser comparisons were from 56% too low to 31% too high, and four disputed or doubtful measurements were missed by factors of 2 to 9.", "known_errors": "Cells' barriers scatter by a median 21% of their mean. A missed chain leaves a barrier too high, and a missed site too low. Searched twice as hard from another seed, 11 barriers under 2.8 eV moved by a mean of 7% (37% at worst). Higher ones are usually too high: 11 moved by a mean of 12% (39% at worst), mostly downwards. The RPA, at r²SCAN's structures, differed from 113 full shells' barriers by a mean of 4%, and VASP's r²SCAN from 14 barriers by 1%. In cells four times as large, 9 barriers at charge +1 moved by a mean of 1.4%, and 3 other saddles weren't found again. Real films have rarer and deeper traps, and other defects, than a few small cells do.", "film_alone": {"atoms_in_a_cell": {"La": 20, "O": 70, "Si": 20}, "density_g_per_cm3": 4.71, "r²SCAN_permittivity_at_Γ_as_a_median_of_three_cells": {"static": 13.55, "optical": 3.24}, "gap_at_Γ_eV": {"r²SCAN": 4.78, "r²SCAN+rVV10": 4.72, "PBEsol": 4.19, "HSE06": 6.01, "DD-PBE0": 7.32}}, "definitions": "A cell's barrier is the highest top on the lowest chain of hops found that takes the guest from its lowest site to a site at least 10 Å away, and counts from the lowest site. The search, in r²SCAN, pulled the guest from the low sites in many directions, ran elastic bands between some of them, converged the saddles that mattered, and relaxed to both sides of each. The other methods were run only at the first site and r²SCAN's one or two highest tops, so they can miss their own highest. It's that atom's own barrier, with no field and no other defect. The charge is the whole cell's, and the barrier has no correction for its images. The film's strain energy is that of its atoms as they stand, with the guest taken away, over the untouched film. Its lasting change compares the last site with the first, each emptied and relaxed. Two of the film's atoms count as bonded up to 0.33 Å over their covalent radii's sum, unless both are Si, Ge, B or P and they share two or more N, O or C neighbours. A bond is listed as broken or made only if their distance also changes by over 0.5 Å, and a metal's contacts with metals, Si or Ge aren't listed.", "this_charge's_mean_energy_over_the_stablest_at_mid-gap_eV": {"r²SCAN": 0.0, "HSE06": 0.0}, "methods_spread_percent_of_r²SCAN's": 10, "methods_agree_on_the_cells'_order": true, "rates": {"about": "log₁₀ of the rate a second of such a move, from each method's mean barrier, with an assumed prefactor of 10¹³ a second, no field, and the film and the charge unchanged. An error of 0.2 eV is 1.5 powers of ten at 400 °C.", "100 °C": {"r²SCAN": -45.3, "r²SCAN+rVV10": -45.6, "PBEsol": -40.5, "HSE06": -45.3, "DD-PBE0": -46.6, "r²SCAN's_slowest_and_fastest_cells": [-53.6, -37.2]}, "400 °C": {"r²SCAN": -19.3, "r²SCAN+rVV10": -19.5, "PBEsol": -16.6, "HSE06": -19.3, "DD-PBE0": -20.0, "r²SCAN's_slowest_and_fastest_cells": [-23.9, -14.8]}}, "by_cell": {"cell 1": {"search": "352 pulls (48 of them drawing together atoms of the film that had lost a bond) and 7 bands met 300 sites and 20 converged saddles, in 23,899 force calls, of which the last 8,522 gained little or nothing.", "r²SCAN": {"lowest_site": {"film's_bonds_changed": {"broken": {"La–O": 53, "Si–O": 1}, "made": {"La–O": 56, "Si–O": 1}}, "neighbours_Å": "O 2.06, O 2.11, O 2.12, O 2.14, O 2.19, O 2.35", "guest's_Bader_charge_e": 2.68, "cell's_moment_μB": 0, "film's_strain_energy_eV": 10.1, "atoms_within_3.6_Å_of_the_guest_xyz": "O 1.47 0.41 -1.39; O -0.87 -0.98 -1.65; O -1.68 0.55 1.17; O 1.23 -0.60 1.64; O 0.44 2.08 0.53; O -1.13 -1.88 0.85; Si -2.28 -0.92 1.54; O -1.47 1.43 -2.24; O 1.40 -2.91 0.39; Si 1.55 -2.20 1.89; Si 1.27 2.43 1.91; La -0.94 -3.24 -1.08; La 0.22 -0.01 -3.54"}, "highest_top": {"distance_from_the_lowest_site_Å": 7.3, "film's_bonds_changed_since_then": {"broken": {"La–O": 46, "Si–O": 2}, "made": {"La–O": 44, "Si–O": 2}}, "neighbours_Å": "O 2.01, O 2.06, O 2.13, O 2.37, O 2.40, O 2.43, O 2.69", "guest's_Bader_charge_e": 2.72, "cell's_moment_μB": 0, "lowest_empty_level": {"over_the_film's_valence_edge_eV": 2.98, "share_on_the_guest": 0.66}, "film's_strain_energy_eV": 10.98, "atoms_within_3.6_Å_of_the_guest_xyz": "O -0.02 0.91 -1.79; O 1.24 -0.08 1.64; O -1.23 -1.39 1.05; O 0.98 -1.73 -1.29; O -0.06 1.96 1.38; O -1.88 1.51 -0.32; O 2.48 0.77 -0.73; Si 1.29 1.50 2.10; Si -1.34 1.90 -1.82; O -2.61 -0.83 -1.49; O 1.36 -2.89 1.01; Si 0.39 -1.97 -2.85; Si 2.09 -2.78 -0.45; La -3.56 -0.03 0.46"}, "hops": [{"top_eV": 4.61, "top_is": "the highest point of a pull or a band, as no saddle converged", "neighbours_at_the_top_Å": "O 1.91, O 1.95, O 2.09, O 2.17, O 2.29, O 2.84", "next_site_eV": 1.69, "neighbours_there_Å": "O 1.95, O 2.01, O 2.09, O 2.19, O 2.20, O 2.54", "guest_moves_Å": 1.3, "film's_largest_move_Å": 3.5, "lesser_sites_passed": 16}, {"top_eV": 4.78, "top_is": "the highest point of a pull or a band, as no saddle converged", "neighbours_at_the_top_Å": "O 1.94, O 1.99, O 2.05, O 2.10, O 2.14", "next_site_eV": 1.05, "neighbours_there_Å": "O 1.98, O 2.01, O 2.12, O 2.17, O 2.19, O 2.30", "guest_moves_Å": 1.5, "film's_largest_move_Å": 1.6, "lesser_sites_passed": 3}, {"top_eV": 4.87, "neighbours_at_the_top_Å": "O 1.94, O 1.95, O 2.04, O 2.15, O 2.51, O 2.56", "next_site_eV": 1.14, "neighbours_there_Å": "O 1.99, O 2.00, O 2.04, O 2.23, O 2.33, O 2.35", "guest_moves_Å": 4.2, "film's_largest_move_Å": 3.0, "lesser_sites_passed": 2}, {"top_eV": 4.93, "neighbours_at_the_top_Å": "O 2.01, O 2.06, O 2.13, O 2.37, O 2.40, O 2.43, O 2.69", "next_site_eV": 1.04, "neighbours_there_Å": "O 1.97, O 2.03, O 2.12, O 2.17, O 2.19, O 2.41", "guest_moves_Å": 5.6, "film's_largest_move_Å": 4.7, "lesser_sites_passed": 8}, {"top_eV": 4.63, "top_is": "the highest point of a pull or a band, as no saddle converged", "neighbours_at_the_top_Å": "O 1.88, O 1.96, O 2.06, O 2.24, O 2.48", "next_site_eV": 1.42, "neighbours_there_Å": "O 1.93, O 2.00, O 2.06, O 2.10, O 2.13", "guest_moves_Å": 0.1, "film's_largest_move_Å": 1.6}, {"top_eV": 4.1, "neighbours_at_the_top_Å": "O 1.91, O 1.93, O 1.95, O 2.09", "next_site_eV": 1.61, "neighbours_there_Å": "O 2.02, O 2.03, O 2.04, O 2.14, O 2.23, O 2.25", "guest_moves_Å": 3.2, "film's_largest_move_Å": 2.0}], "film's_bonds_changed_at_the_end": {"broken": {"La–O": 45, "Si–O": 2}, "made": {"La–O": 47, "Si–O": 2}}, "lasting_change_in_the_film_eV": 2.74}}, "cell 2": {"search": "8 paths that a learned potential proposed, 707 pulls (31 of them drawing together atoms of the film that had lost a bond) and 19 bands met 475 sites and 87 converged saddles, in 41,642 force calls, of which the last 7,806 gained little or nothing. It had gone on from a lower site that was found after it first ended.", "r²SCAN": {"lowest_site": {"film's_bonds_changed": {"broken": {"La–O": 35, "Si–O": 3}, "made": {"La–O": 30, "Si–O": 3}}, "neighbours_Å": "O 1.90, O 1.96, O 2.12, O 2.35, O 2.42, O 2.48, O 2.81", "guest's_Bader_charge_e": 2.55, "cell's_moment_μB": 0, "highest_filled_level": {"over_the_film's_valence_edge_eV": -0.83, "share_on_the_guest": 0.02}, "film's_strain_energy_eV": 8.8, "atoms_within_3.6_Å_of_the_guest_xyz": "O -1.30 0.88 1.06; O 1.06 1.56 -0.55; O 1.39 -0.40 1.54; O 0.52 -0.55 -2.23; O -1.78 -0.97 -1.34; O -0.07 -2.31 0.89; O -1.72 1.74 -1.39; Si 1.50 -2.04 1.28; Si -0.69 -1.59 -2.44; Si -2.67 0.47 -1.48; La -0.10 3.22 0.69; O 2.47 -2.34 0.02"}, "highest_top": {"distance_from_the_lowest_site_Å": 4.2, "film's_bonds_changed_since_then": {"broken": {"La–O": 20, "Si–O": 1}, "made": {"La–O": 21, "Si–O": 1}}, "neighbours_Å": "O 1.88, O 2.02, O 2.22, O 2.23, O 2.44, O 2.60, O 2.64", "guest's_Bader_charge_e": 2.67, "cell's_moment_μB": 0, "film's_strain_energy_eV": 13.53, "atoms_within_3.6_Å_of_the_guest_xyz": "O 1.77 -0.51 0.35; O 0.68 0.63 -1.79; O -1.40 1.70 -0.24; O 0.69 1.51 1.48; O -1.12 -1.76 -1.27; O -1.81 -0.06 1.86; O 0.10 -2.48 0.88; Si -0.51 -3.11 -0.53; Si 2.07 2.34 1.40; Si 0.99 0.35 -3.34; Si -3.29 -0.54 1.35"}, "hops": [{"top_eV": 3.1, "neighbours_at_the_top_Å": "O 1.84, O 1.96, O 2.11, O 2.17, O 2.43", "next_site_eV": 0.39, "neighbours_there_Å": "O 1.99, O 2.01, O 2.13, O 2.22, O 2.27, O 2.27", "guest_moves_Å": 0.9, "film's_largest_move_Å": 3.6, "lesser_sites_passed": 2}, {"top_eV": 2.23, "neighbours_at_the_top_Å": "O 1.84, O 1.95, O 2.17, O 2.24, O 2.52, O 2.83, O 2.95", "next_site_eV": 0.47, "neighbours_there_Å": "O 1.94, O 2.00, O 2.14, O 2.15, O 2.20, O 2.49", "guest_moves_Å": 1.0, "film's_largest_move_Å": 1.8, "lesser_sites_passed": 4}, {"top_eV": 3.72, "neighbours_at_the_top_Å": "O 1.88, O 2.02, O 2.22, O 2.23, O 2.44, O 2.60, O 2.64", "next_site_eV": 2.03, "neighbours_there_Å": "O 1.95, O 2.04, O 2.13, O 2.15, O 2.19, O 2.35", "guest_moves_Å": 6.2, "film's_largest_move_Å": 6.2, "lesser_sites_passed": 11}, {"top_eV": 3.32, "neighbours_at_the_top_Å": "O 1.92, O 2.00, O 2.15, O 2.16, O 2.26, O 2.39", "next_site_eV": 0.94, "neighbours_there_Å": "O 1.94, O 2.13, O 2.15, O 2.23, O 2.23, O 2.38", "guest_moves_Å": 0.7, "film's_largest_move_Å": 2.5, "lesser_sites_passed": 1}, {"top_eV": 2.64, "neighbours_at_the_top_Å": "O 1.85, O 2.11, O 2.19, O 2.24, O 2.33, O 2.61, O 2.74", "next_site_eV": 0.98, "neighbours_there_Å": "O 2.12, O 2.13, O 2.15, O 2.18, O 2.20, O 2.26, O 2.33", "guest_moves_Å": 4.2, "film's_largest_move_Å": 4.6, "lesser_sites_passed": 4}, {"top_eV": 2.5, "neighbours_at_the_top_Å": "O 1.92, O 1.93, O 2.18, O 2.29, O 2.34, O 2.68", "next_site_eV": 2.46, "neighbours_there_Å": "O 1.92, O 1.95, O 2.27, O 2.29, O 2.29, O 2.39", "guest_moves_Å": 3.0, "film's_largest_move_Å": 2.2, "lesser_sites_passed": 3}], "film's_bonds_changed_at_the_end": {"broken": {"La–O": 27, "Si–O": 2}, "made": {"La–O": 32, "Si–O": 2}}, "lasting_change_in_the_film_eV": 1.77}}}, "doubts": ["Some of these results are doubtful; see the notes after them."], "notes_on_the_results": {"doubts": ["In cell 1 the guest leaves the film damaged, so a lower way probably exists, which may be a collective one.", "In cell 2 the guest leaves the film damaged, so a lower way probably exists, which may be a collective one."]}, "run_times": ["further relaxations at one charge, in r²SCAN at the searches' cutoff, in our DFT code, 2 runs (111 atoms): 111 to 119 s each on one H100.", "a stretch of the search for hops, in r²SCAN at the searches' cutoff, in our DFT code, 6 runs (111 atoms): 375 to 3,059 s each on one H100.", "searches for saddles and their ends with a learned potential, and not DFT, 6 runs (111 atoms): 735 to 1,145 s each on one shared H100.", "single points in r²SCAN, with the search for lower states, in our DFT code, 9 runs (110 to 111 atoms): 151 to 750 s each on 8 vCPUs (AMD EPYC 9755).", "single points in r²SCAN, then r²SCAN+rVV10, then PBEsol, with the search for lower states, in our DFT code, 5 runs (111 atoms): 136 to 245 s each on 8 vCPUs (AMD EPYC 9755).", "single points in HSE06, then DD-PBE0, with the search for lower states, in our DFT code, 5 runs (111 atoms): 16 to 27 s each on one H100.", "relaxations of the film with the guest taken out, in r²SCAN at the searches' cutoff, in our DFT code, 3 runs (110 atoms): 307 to 580 s each on 4 vCPUs (AMD EPYC 9755).", "saddles from proposed paths, in r²SCAN at the searches' cutoff, in our DFT code, 2 runs (111 atoms): 110 to 119 s each on one H100."]}